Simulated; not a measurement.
{"formula": "KZnSb", "space_group": "P-6m2", "property": "second-order optical susceptibility", "method": {"name": "r²SCAN perturbation theory to third order, for the electrons at low frequency with the ions held, on the structure from r²SCAN+rVV10", "program": "The DFT code, with our own scripts for the figures over directions", "known_error": "In our tests on CdTe, ZnGeP₂, GaAs and ZnO, whose gaps in r²SCAN are under 1.5 eV, the largest entries were 1.2, 1.2, 1.35 and 3.2 times those measured with infrared light (ZnO's by Zu et al., arXiv:2304.14532), and a smaller entry was far rougher."}, "notes": ["The response has local fields but no excitons, and keeps r²SCAN's own gap, which is about 0.9 eV on its k-mesh, though a mesh can miss the band edges.", "d is half of χ⁽²⁾, in Voigt's notation with x along a and z along c. Symmetry, and Kleinman's at low frequency, gives the entries that aren't listed, and all change sign in the inverted crystal.", "A powder's d is Kurtz and Perry's root mean square over orientations, which ignores phase matching. The largest d is a size, without its sign.", "A direction in square brackets is a lattice vector's.", "The values leave out spin–orbit coupling.", "The remaining notes are on the crystal's structure and ground state.", "A real form can lie above another if it is made at high pressure or temperature. DFT can also misrank two forms, as r²SCAN puts rutile above anatase, and hcp Co above bcc.", "Without spin–orbit coupling, a narrow gap in r²SCAN+rVV10 of a compound of Sb, Te, Hg or Tl can be too wide as well as too narrow.", "With spin–orbit coupling a gap in r²SCAN+rVV10 is usually too narrow, so it needn't be nearer the real one than the gap without."], "values": {"powder_d_pm_per_V": 112, "largest_d_with_pump_and_harmonic_polarised_alike_pm_per_V": 163, "light_polarised_for_that_d": "along [1 −1 0]", "d_pm_per_V": {"d22": 163}, "refractive_indices_for_light_polarised": {"across c": 3.424, "along c": 2.049}, "miller_ratio_pm_per_V": 0.202}, "structure": {"cell": {"a": 4.493, "c": 5.282}, "sites": [["K", "1a", 0, 0, 0], ["Zn", "1d", "1/3", "2/3", 0.5], ["Sb", "1f", "2/3", "1/3", 0.5]], "relaxed_in": "r²SCAN+rVV10", "starting_structure": "a calculated one from the Materials Project"}, "ground_state": {"method": "r²SCAN+rVV10", "program": "dft", "energy_above_hull_meV_per_atom": 13, "magnetic_order": "none"}, "notes_on_the_results": {"notes": ["Miller's ratio is the powder's d over the cube of the mean linear susceptibility. The run bounds its own numerical error at 0.06 pm/V in an entry of d.", "The remaining notes are on the crystal's structure and ground state.", "The crystal lies 13 meV per atom above another structure of this formula, a measured one (COD 7221375) in space group P6_3/mmc."]}, "run_times": {"this_property": ["r²SCAN DFPT Raman tensors and χ⁽²⁾ with their ground state (3 atoms, 5×5×5 k-mesh, 1,210-point k-mesh for the density and further k-points of its own for the field's response): 3.0 min on 16 vCPUs (Intel Xeon)."]}}